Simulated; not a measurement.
{"formula": "Y2ScAg", "space_group": "Imm2", "property": "optical response and colour of a metal", "method": {"name": "r²SCAN", "program": "dft", "known_error": "In our tests on 21 metals, its reflectance near 633 nm missed the measured one by 4 percentage points in the median, but by 19 to 28 in copper, TiN and AuAl₂, and in an earlier test by 38 in VN."}, "notes": ["The spectrum is that of independent particles, without local fields or spin–orbit coupling. The free electrons' damping isn't calculated, but taken as 0.1 eV. The transitions between bands are smeared by 0.1 eV, and their lifetimes, which would smooth peaks and dips, are left out.", "A reflectance is a flat surface's at normal incidence, and the colour is that of its mirror reflection in daylight. They and ε are means over polarisations. The film is free-standing and has that mean ε, and the sunlight is AM1.5G. The sphere is far smaller than the wavelength, and a value for a range is a mean over photon energy. The dip is the lowest clear local minimum from 390 to 750 nm, and its place is only rough.", "r²SCAN puts the filled d bands of Ag too high, so any transitions from them begin too low, in a true metal by some tenths of an eV.", "The lowest plasmon is taken as the first energy at which ε₁ rises through zero with an ε₂ under 2, or under 5 if that zero is sharp. The strongest peak of energy loss can lie far higher. Over 8 eV ε₁ often grazes zero, so the plasmon can be many eV wide, and another zero could have counted. Its energy hasn't been tested against measurement."], "values": {"unscreened_plasma_energy_of_free_electrons_eV": 2.78, "least_unscreened_plasma_energy_over_polarisations_eV": 2.32, "polarisation_of_plasmon_and_onset": "along a", "lowest_plasmon_eV": 11.84, "interband_onset_eV": null, "reflectance_percent": {"450 nm": 49, "550 nm": 53, "633 nm": 47, "650 nm": 47}, "permittivity_at_633_nm": {"ε1": -0.12, "ε2": 13}, "dip_in_reflectance": {"wavelength_nm": 630, "reflectance_percent": 46}, "interband_ε2": {"0.5 eV": 76, "0.75 eV": 45, "1 eV": 28, "1.25 eV": 19, "1.5 eV": 17, "2 eV": 13, "3 eV": 8.1, "5 eV": 4.4}, "plasmonic_quality_−ε1/ε2_at_633_nm": 0.01, "colour_CIELAB": {"L*": 77, "a*": -5, "b*": 2, "C*": 5}, "sunlight_absorbed_by_an_opaque_piece_percent": 43, "daylight_through_a_10_nm_film_percent": 31, "width_of_hyperbolic_range_eV": 0.0, "absorption_of_a_small_sphere_in_water_um2_per_um3": {"400 to 700 nm": 24, "700 to 1350 nm": 7.5}, "mean_interband_ε2_from_800_to_2500_nm": 33}, "structure": {"cell": {"a": 3.629, "b": 5.238, "c": 11.146}, "sites": [["Y", "2a", 0, 0, 0], ["Y", "2b", 0, 0.5, 0.2131], ["Sc", "2a", 0, 0, 0.4244], ["Ag", "2b", 0, 0.5, 0.727]], "relaxed_in": "r²SCAN", "starting_structure": "a calculated one from the Alexandria database"}, "ground_state": {"method": "r²SCAN", "program": "dft", "energy_above_hull_meV_per_atom": 62, "magnetic_order": "none"}, "notes_on_the_results": {"notes": ["The free electrons' plasma energy is 2.78 eV (3.2 along a, 2.7 along b and 2.3 along c). The plasmon is given for light polarised along a, where the crystal conducts best. That polarisation's ε₁ first rises through zero at 3.15 eV, but with an ε₂ of 7.0 that is too damped to count as a plasmon. The lowest zero that is sharp, or has little loss, is the plasmon at 11.84 eV.", "Up to 8 eV, the mean ε₂ of the transitions between bands has a local peak of 5.6 at 6.4 eV. For light polarised along a, the ε₂ of the transitions between bands is already over 1 at 0.3 eV, the lowest energy that is looked at, so no onset is given. A clear window, in which it stays under 1 just above the plasmon, is looked for only where the plasmon lies under 5 eV.", "At 633 nm, by axis, ε is −1.1 + 13i along a, −0.14 + 14i along b and 0.94 + 11i along c. Depending on the polarisation, it reflects 49% along a, 49% along b and 42% along c, a contrast of 7 points.", "The absorption of a small sphere of it in water has no strong, clear peak between 0.5 and 5 eV, but rises to 81 μm² per μm³ by 5 eV. The sphere's plasmon needs ε₁ near −3.5 and a small ε₂.", "From 6.17 eV to 6.74 eV, ε₁ is negative for one polarisation and positive for another, and that is the widest of several such stretches. But to count as hyperbolic it has to be larger in size than ε₂ in both, and no such range is 0.05 eV wide. Within that stretch it comes nearest at 6.38 eV, where ε is −1.2 + 4.8i along a, 1.3 + 6.2i along b and 1.4 + 5.7i along c."]}, "run_times": {"this_property": ["r²SCAN single point with independent-particle optics (4 atoms, 560 k-points, 140-point k-mesh for the optics, 72 bands, k·p interpolation between the k-points): 38 s on 4 vCPUs (AMD EPYC)."]}}